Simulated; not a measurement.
{"formula": "MgNb3Ru4", "space_group": "I4/mmm", "property": "relaxed structure and formation energy", "method": {"name": "r²SCAN", "program": "dft", "known_error": "On alloys and other crystals with few anions or none in our tests, it missed measured formation enthalpies by 0.05 eV per atom and volumes by 1.5% on average. Its competing phases and elements may have used one too. Put on one zero, their energies agreed within 0.13 meV per atom in nine of ten, but about one magnetic run in fifty ended in another state."}, "notes": ["A learned potential took the relaxation's first steps, and DFT finished it. No distortion of lower symmetry was looked for, except any that an order of spins or orbitals brings, so the crystal may be unstable against one.", "The hull is built from a list of measured and predicted phases of these elements, in the same method. Most of those were relaxed by a learned potential and then loosely by DFT, which in a few left the potential's cell as it was.", "In our tests the cohesive energies of 22 transition metals missed by 0.4 eV per atom on average, and a compound carries its elements' errors in proportion.", "The states at the Fermi level are averaged over about 0.1 eV.", "A label such as Nb1 counts that element's sites, in the structure's order.", "The formation energy is relative to hcp Mg, bcc Nb and hcp Ru.", "Our list of phases has no other structure of this formula, so none was compared."], "values": {"formation_energy_eV_per_atom": -0.366, "energy_above_hull_meV_per_atom": 0, "cohesive_energy_eV_per_atom": 6.14, "band_gap_eV": 0.0, "states_at_fermi_level_per_eV_per_atom": 0.41, "unenhanced_sommerfeld_coefficient_mJ_per_K2_per_mol_of_atoms": 0.98, "density_g_per_cm3": 9.53, "volume_Å3_per_atom": 15.4, "magnetic_order": "none", "dimensions_of_bonding": 3, "is_polar": false, "nearest_neighbours_Å": {"Nb–Ru": 2.69, "Mg–Ru": 2.72}, "neighbours": {"Mg": "8 Ru at 2.72 Å and 6 Nb (2 at 3.10 and 4 at 3.13 Å)", "Nb1": "8 Ru at 2.72 Å, 4 Mg at 3.13 Å and 2 Nb at 3.18 Å", "Nb2": "8 Ru (4 at 2.69 and 4 at 2.74 Å), 1 Mg at 3.10 Å and 5 Nb (4 at 3.13 and 1 at 3.18 Å)", "Ru": "6 Nb (2 at 2.69, 2 at 2.72 and 2 at 2.74 Å), 2 Mg at 2.72 Å and 6 Ru (4 at 3.13 and 2 at 3.14 Å)"}, "lowest_mixture_of_other_formulas": [{"formula": "MgNb2Ru3", "space_group": "P4/mmm", "share_of_atoms": 0.75, "formation_energy_eV_per_atom": -0.361, "structure_is_from": "OQMD"}, {"formula": "NbRu", "space_group": "Immm", "share_of_atoms": 0.25, "formation_energy_eV_per_atom": -0.309, "structure_is_by_analogy": true}], "energy_above_that_mixture_meV_per_atom": -17}, "structure": {"cell": {"a": 4.431, "c": 12.551}, "sites": [["Mg", "2a", 0, 0, 0], ["Nb", "2b", 0, 0, 0.5], ["Nb", "4e", 0, 0, 0.2468], ["Ru", "8g", 0, 0.5, 0.1251]], "relaxed_in": "r²SCAN", "before_relaxation": {"source": "a calculated one from the Alexandria database", "space_group": "I4/mmm", "cell": {"a": 4.459, "c": 12.687}, "sites": [["Mg", "2a", 0, 0, 0], ["Nb", "2b", 0, 0, 0.5], ["Nb", "4e", 0, 0, 0.2467], ["Ru", "8g", 0, 0.5, 0.1249]]}}, "notes_on_the_results": {"notes": ["The relaxed crystal is itself among the listed phases, one from Alexandria.", "No lower state came from starting with parallel or opposed spins."]}, "run_times": {"relaxation_and_ground_state": ["The learned potential PET-MAD, first guess at the structure, which DFT may not use (8 atoms): 27 s on 4 vCPUs (AMD EPYC).", "r²SCAN single point, 9 runs: from 9 s (8 atoms, 256 k-points, light settings) to 22 s (16 atoms, 128 k-points, spin-polarised, light settings) on 4 vCPUs (AMD EPYC), summing to 2.1 min.", "r²SCAN single point, 2 runs (16 atoms, 128 k-points, spin-polarised, light settings): 10 to 12 s each on 16 vCPUs (AMD EPYC).", "r²SCAN relaxation (8 atoms, 288 k-points, 5 steps): 15 s on 4 vCPUs (AMD EPYC).", "r²SCAN relaxation (8 atoms, 800 k-points, 4 steps): 11 s on 16 vCPUs (AMD EPYC).", "r²SCAN single point with band energies (8 atoms, 400 k-points, bands at 172 k-points): 22 s on 4 vCPUs (AMD EPYC).", "Together these used 22 vCPU-minutes."]}}